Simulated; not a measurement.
{"formula": "Tl2Cd3F8", "space_group": "C2/m", "property": "Bader charges", "method": {"name": "r²SCAN, with Bader's analysis of the density", "program": "our DFT code", "known_error": "In our tests on over 100 crystals, our DFT code's and VASP's mean charges of an element differed by 0.01 e in the median, and by about 0.3 e at most, in perchlorates, where our DFT code's match a calculation with all the electrons."}, "notes": ["A Bader charge is not an oxidation state: in a salt it's usually smaller, and in an alloy it also counts how the atoms share the space.", "Our own script averages the atoms' charges, and gives any maximum of the density on a bond between two like atoms of a non-metal or metalloid to those atoms.", "The values leave out spin–orbit coupling.", "The remaining notes are on the crystal's structure and ground state.", "Without spin–orbit coupling, the gap in r²SCAN of a halide of Tl or Pb is typically about 10% too narrow."], "structure": {"cell": {"a": 12.924, "b": 6.943, "c": 5.921, "beta": 110.24}, "sites": [["Tl", "4i", 0.2849, 0, 0.8376], ["Cd", "2a", 0, 0, 0], ["Cd", "4h", 0, 0.257, 0.5], ["F", "4i", 0.0898, 0, 0.4055], ["F", "4i", 0.3975, 0, 0.5438], ["F", "8j", 0.097, 0.2209, 0.8888]], "relaxed_in": "r²SCAN", "starting_structure": "a calculated one from the Alexandria database"}, "values": {"mean_charges_e": {"Tl": 0.9, "Cd": 1.48, "F": -0.78}, "mean_basin_volumes_Å3": {"Tl": 32.2, "Cd": 14.9, "F": 16.4}}, "ground_state": {"method": "r²SCAN", "program": "our DFT code", "energy_above_hull_meV_per_atom": 51, "magnetic_order": "none"}, "notes_on_the_results": {"notes": ["The basins leave out 4% of the cell, where the density is under 0.001 electrons per bohr³."]}, "run_times": {"this_property": ["Our DFT code, r²SCAN single point with Bader charges (13 atoms, 160 k-points): 30 s on 4 vCPUs (Intel Xeon)."]}}